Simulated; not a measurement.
{"subject": "A step of wet etching: the Si–O bond of Si(CH₃)₃–OSiH₃, attacked in water by H₃O⁺ (hydrolysis), with 3 further water molecules", "context": "The cluster is a free molecule that stands for one site of a low-k organosilicate, with no lattice to hold it. The etchant is met in acid baths. Clusters and etchants are crossed systematically, so this needn't be a workable etch, and one step's rate isn't a film's etch rate.", "cluster_smiles": "C[Si:1](C)(C)[O:2][SiH3]", "etchant_smiles": "[OH3+:3]", "numbered_atoms": "1 is the centre, 2 leaves it, and 3 or an atom like it attacks. Protons on N, O, S and halogens are free to move, so the names are of the starting forms.", "total_charge": 1, "method": {"search": "A learned potential (OrbMol-v2), with a correction for the solvent that we fitted to DFT, searched at random for the complexes, intermediates and saddles, with protons passing directly or by way of the other molecules. It kept only paths on which the named etchant breaks the named bond, though a water may bind the centre too, and which leave the cluster's other bonds whole. So an attack by another of the molecules, on another bond or on a capping group may be faster. Most of that search ran on a quicker network that we taught to copy the potential, which then refined the lowest. All structures are closed shells, so no path by way of radicals, or of the solid's own electrons and holes, was searched.", "structures_and_vibrations": "B3LYP-D4 in PySCF, in a C-PCM continuum of water with SMD's radii (but at least 2 Å for metals), then converged the lowest candidates, followed each saddle downhill to both its ends by relaxations in short steps, and gave the vibrations, by differences of its forces. Its basis is def2-SVP on H to F, and def2-TZVP on heavier atoms without the main groups' f functions, with diffuse functions on N, chalcogens and halogens. Every structure, vibration and energy here is from DFT or beyond. ", "energies": "Final energies are single points by PySCF, in the def2-TZVPD basis with density fitting, in SMD's continuum of water at 25 °C, with SMD18's radii for Br and I and at least 2 Å for each metal. Elements past Kr have def2's scalar-relativistic core potentials, and there is no other relativity, no spin–orbit coupling and no counterpoise correction. The second continuum is C-PCM, with 1.2 times the van der Waals radii (1.32 Å for H, and at least 2.4 Å for metals) and no surface tensions. The values in a vacuum are on the same structures. There most ions with two or more negative charges don't bind their last electrons, which only the basis holds in. CCSD(T) is a composite estimate of its basis limit in a vacuum, with ωB97M-V's solvation energy added: Hartree–Fock in quadruple zeta, MP2's correlation extrapolated from triple and quadruple zeta (both by PySCF), and Psi4's DLPNO-CCSD(T) less its local MP2 in triple zeta, with its normal cut-offs, but for a tight one on pairs and looser ones on triples. The bases are jun-cc-pV(n+d)Z for H, B to F and Al to Cl, cc-pwCVnZ for the d block, and aug-cc-pwCVnZ less its highest diffuse shell for the heavier p block, with core potentials from Cu on. The d block's outer cores and the heavier p block's d shells are correlated, and other cores are frozen. On 14 small reactions of ours, the local approximation was 0.014 eV (0.6% of their mean size) from canonical CCSD(T) on average, and at most 0.04 eV (3%), and bound every complex a little too weakly.", "charges_and_bond_orders": "Charges, Wiberg's bond orders (both in intrinsic atomic orbitals) and frontier levels are ωB97M-V's in SMD. Atoms are numbered by their lines in that point's own structure, and angles are in degrees.", "free_energies": "A free energy adds to each method's energy the zero-point and thermal terms of a rigid rotor and harmonic oscillator, with Grimme's free-rotor entropy for soft modes, at 1 mol/L. Each state is the lowest arrangement that was found for it, with no symmetry number or entropy of conformers, so values are for one bond. Changes of conformer and of hydrogen bonds, the moves of protons away from an intermediate's centre or within the reactants' and products' complexes, and a metal's uptake of water are all taken to be fast.", "barriers_and_rates": "The barrier is the largest rise in free energy along the path, from the separate reactants, their complex, or any intermediate that is reached before that rise's top. B3LYP-D4, with estimated thermal terms, judges which minima off the path are so reached. But where such a minimum seemed deep enough to raise the barrier, and its way in lay within about 30 kJ/mol of that top, ωB97M-V at 25 °C settles it for all methods. Every method's barrier is along the path that is lowest by ωB97M-V, which needn't be its own lowest. Rates are Eyring's, with no tunnelling or recrossing. The continuum is that of pure water at 25 °C at every temperature, which is a rough stand-in for a hot or concentrated bath, and its own entropy is counted in the energy. Bringing molecules together costs a gas's entropy here, so a barrier from the separate reactants probably grows too fast with temperature, by roughly 15 kJ/mol in 100 K, and these rates give no reliable activation energy."}, "known_errors": "These calculations missed their check against measurements, in every method. On 31 measured rates of molecules in water, ωB97M-V's barriers are 13 kJ/mol (17%) off on average, which is over a hundredfold in rate. It orders 49 of 53 clearly different pairs of molecules' rates rightly, but its differences are about as far off as the measured ones are large. Against 19 etch rates of Si, Ge and their compounds, each taken as one site's barrier, it's 27 kJ/mol (30%) off, and orders only 16 of 21 clear pairs rightly, so it doesn't predict selectivities. Its 22 activation energies are 30 kJ/mol (51%) too low on average. No molecule tested an oxidation, fluoride's attack on Si, or any bond of Si or Ge but Si–O, and nothing tested HfO₂, ZrO₂, a low-k film or any III–V compound but AlN. For Si–O bonds, ωB97M-V's barriers are 13 kJ/mol (19%) too high on average for four methylsiloxanes with H₃O⁺ and OH⁻, but 30 (30%) too low against six etch rates of silica. H₃O⁺ has to stay beside the bond, and one of its own few waters attacks, so its barrier is probably higher than in a bath. Water's own path also runs in such a bath, so a barrier above water's doesn't mean that this etchant slows the step. In our own tests, three new searches in place of the one, with an earlier and less thorough way of following them up, moved 102 barriers by 4 kJ/mol (6%) on average, 13 of them by over 10, and by at most 26. Converging and vibrating the structures again in a triple-zeta basis on every atom moved 21 smaller cases' barriers by 1.2 kJ/mol (1.4%) on average, and by at most 4. The forces leave out the grid's response. Adding it, on a finer grid, moved 34 structures' free energies by 0.3 kJ/mol on average (0.4% of a typical barrier), and by at most 3.", "separate_reactants": {"about": "The zero of every level is the cluster alone at 1 mol/L, and the etchant together with its waters at 1 mol/L, each in the continuum.", "cluster": {"centre": "Si2", "centre's_charge": 1.59, "centre's_neighbours": [{"atoms": "Si2–O5", "group": "O(Si), which leaves", "length_ang": 1.673, "bond_order": 0.7, "charge": -1.01, "hydrogen_bonds_accepted": 0}, {"atoms": "Si2–C1", "group": "CH₃", "length_ang": 1.865, "bond_order": 0.82, "charge": -0.92, "angle_from_the_leaving_atom": 108}, {"atoms": "Si2–C3", "group": "CH₃", "length_ang": 1.862, "bond_order": 0.84, "charge": -0.91, "angle_from_the_leaving_atom": 107}, {"atoms": "Si2–C4", "group": "CH₃", "length_ang": 1.865, "bond_order": 0.82, "charge": -0.92, "angle_from_the_leaving_atom": 108}], "highest_filled_eV": -10.222, "lowest_empty_eV": 1.002}, "etchant_with_its_waters": {"molecules": "H₃O⁺ + 3 H₂O", "highest_filled_eV": -12.24, "imaginary_modes_counted_as_real_per_cm": ["30i"]}}, "mechanism": "direct: no adduct of the new group was found to lie on the path", "lowest_path_found": [{"point": "the reactants' complex", "molecules": "Si₂C₃H₁₂O + H₃O⁺ + 3 H₂O", "energy_without_thermal_terms_by_ωB97M-V_kJ_per_mol": -27.1, "centre": "Si2", "centre's_charge": 1.57, "centre's_neighbours": [{"atoms": "Si2–O5", "group": "O(Si), which leaves", "length_ang": 1.703, "bond_order": 0.66, "charge": -0.98, "hydrogen_bonds_accepted": 1}, {"atoms": "Si2–C1", "group": "CH₃", "length_ang": 1.859, "bond_order": 0.85, "charge": -0.9, "angle_from_the_leaving_atom": 106}, {"atoms": "Si2–C3", "group": "CH₃", "length_ang": 1.86, "bond_order": 0.84, "charge": -0.91, "angle_from_the_leaving_atom": 107}, {"atoms": "Si2–C4", "group": "CH₃", "length_ang": 1.862, "bond_order": 0.85, "charge": -0.91, "angle_from_the_leaving_atom": 107}]}, {"point": "saddle 1", "what": "Between the two ends of its descents, Si2–O8 forms, Si2–O5 breaks, H23 moves from O7 to O5 and H27 moves from O8 to O9.", "unstable_mode_per_cm": "67i", "that_mode_mostly_changes": ["Si2–O8"], "free_energy_at_25_C_kJ_per_mol": {"ωB97M-V": 93.3, "PBE0-D3(BJ)": 98.8, "r²SCAN-D4": 101.2, "LC-ωPBE-D3(BJ)": 96.4, "CCSD(T)": 99.5, "ωB97M-V in C-PCM": 98.4}, "energy_without_thermal_terms_by_ωB97M-V_kJ_per_mol": 39.5, "centre": "Si2", "centre's_charge": 1.52, "centre's_neighbours": [{"atoms": "Si2–O5", "group": "OH(Si), which leaves", "length_ang": 1.863, "bond_order": 0.46, "charge": -0.84, "hydrogen_bonds_accepted": 0}, {"atoms": "Si2–C1", "group": "CH₃", "length_ang": 1.861, "bond_order": 0.88, "charge": -0.89, "angle_from_the_leaving_atom": 97}, {"atoms": "Si2–C3", "group": "CH₃", "length_ang": 1.861, "bond_order": 0.87, "charge": -0.88, "angle_from_the_leaving_atom": 96}, {"atoms": "Si2–C4", "group": "CH₃", "length_ang": 1.863, "bond_order": 0.88, "charge": -0.88, "angle_from_the_leaving_atom": 97}, {"atoms": "Si2–O8", "group": "OH₂", "length_ang": 2.515, "bond_order": 0.14, "charge": -0.77, "hydrogen_bonds_accepted": 0, "angle_from_the_leaving_atom": 176}], "other_changing_bonds": [{"atoms": "O5–H23", "length_ang": 1.059, "bond_order": 0.59}, {"atoms": "O7–H23", "length_ang": 1.437, "bond_order": 0.23}], "other_imaginary_modes_counted_as_real_per_cm": ["4i"]}, {"point": "the products' complex", "molecules": "SiC₃H₁₀O + SiH₄O + H₃O⁺ + 2 H₂O", "energy_without_thermal_terms_by_ωB97M-V_kJ_per_mol": -16.0, "centre": "Si2", "centre's_charge": 1.58, "centre's_neighbours": [{"atoms": "Si2–O5", "group": "OH(Si), which leaves", "length_ang": 3.766, "bond_order": 0, "charge": -0.88, "hydrogen_bonds_accepted": 1}, {"atoms": "Si2–C1", "group": "CH₃", "length_ang": 1.86, "bond_order": 0.84, "charge": -0.91}, {"atoms": "Si2–C3", "group": "CH₃", "length_ang": 1.859, "bond_order": 0.85, "charge": -0.9}, {"atoms": "Si2–C4", "group": "CH₃", "length_ang": 1.861, "bond_order": 0.84, "charge": -0.91}, {"atoms": "Si2–O9", "group": "OH", "length_ang": 1.711, "bond_order": 0.67, "charge": -0.83, "hydrogen_bonds_accepted": 2}]}], "barrier": {"range_over_the_methods_kJ_per_mol": 7.9, "that_range_as_percent_of_ωB97M-V's_barrier": 8, "by_ωB97M-V_it_runs": "from the separate reactants to saddle 1", "its_parts_by_ωB97M-V_kJ_per_mol": {"energy_in_a_vacuum": 22.6, "the_continuum": 16.9, "zero_point_energy": 5.6, "thermal_enthalpy": 1.5, "minus_T_times_entropy": 46.8}, "the_same_rise_by_the_structures'_B3LYP-D4_kJ_per_mol": 103.2}, "rates": [{"celsius": 25, "barrier_by_ωB97M-V_kJ_per_mol": 93.3, "log10_of_the_rate_per_second_with_1_mol_per_L_of_etchant": {"ωB97M-V": -3.6, "PBE0-D3(BJ)": -4.5, "r²SCAN-D4": -4.9, "LC-ωPBE-D3(BJ)": -4.1, "CCSD(T)": -4.6, "ωB97M-V in C-PCM": -4.4}, "log10_of_the_dilute_rate_constant_from_the_separate_reactants_by_ωB97M-V_L_per_mol_s": -3.6}, {"celsius": 80, "barrier_by_ωB97M-V_kJ_per_mol": 102.2, "log10_of_the_rate_per_second_with_1_mol_per_L_of_etchant": {"ωB97M-V": -2.2, "PBE0-D3(BJ)": -3.0, "r²SCAN-D4": -3.4, "LC-ωPBE-D3(BJ)": -2.7, "CCSD(T)": -3.2, "ωB97M-V in C-PCM": -3.0}}, {"celsius": 160, "barrier_by_ωB97M-V_kJ_per_mol": 114.8, "log10_of_the_rate_per_second_with_1_mol_per_L_of_etchant": {"ωB97M-V": -0.9, "PBE0-D3(BJ)": -1.5, "r²SCAN-D4": -1.8, "LC-ωPBE-D3(BJ)": -1.3, "CCSD(T)": -1.6, "ωB97M-V in C-PCM": -1.5}}], "another_path": {"mechanism": "associative: the centre takes a new group, and the bond breaks afterwards", "points": ["the reactants' complex", {"point": "saddle 2", "what": "Between the two ends of its descents, Si2–O9 forms and H25 moves from O7 to O5.", "unstable_mode_per_cm": "95i", "that_mode_mostly_changes": ["Si2–O9"], "free_energy_at_25_C_kJ_per_mol": {"ωB97M-V": 99.1, "PBE0-D3(BJ)": 105.6, "r²SCAN-D4": 105.6, "LC-ωPBE-D3(BJ)": 105.0, "CCSD(T)": 105.9, "ωB97M-V in C-PCM": 97.6}, "energy_without_thermal_terms_by_ωB97M-V_kJ_per_mol": 30.1, "centre": "Si2", "centre's_charge": 1.5, "centre's_neighbours": [{"atoms": "Si2–O5", "group": "OH(Si), which leaves", "length_ang": 1.899, "bond_order": 0.42, "charge": -0.84, "hydrogen_bonds_accepted": 0}, {"atoms": "Si2–C1", "group": "CH₃", "length_ang": 1.869, "bond_order": 0.87, "charge": -0.88, "angle_from_the_leaving_atom": 94}, {"atoms": "Si2–C3", "group": "CH₃", "length_ang": 1.861, "bond_order": 0.88, "charge": -0.89, "angle_from_the_leaving_atom": 97}, {"atoms": "Si2–C4", "group": "CH₃", "length_ang": 1.867, "bond_order": 0.87, "charge": -0.88, "angle_from_the_leaving_atom": 92}, {"atoms": "Si2–O9", "group": "OH₂", "length_ang": 2.321, "bond_order": 0.2, "charge": -0.74, "hydrogen_bonds_accepted": 0, "angle_from_the_leaving_atom": 174}], "other_changing_bonds": [{"atoms": "O5–H25", "length_ang": 1.062, "bond_order": 0.58}, {"atoms": "O7–H25", "length_ang": 1.438, "bond_order": 0.24}]}, {"point": "intermediate 1", "what": "an adduct", "molecules": "Si₂C₃H₁₅O₂⁺ + 3 H₂O", "free_energy_at_25_C_kJ_per_mol": {"ωB97M-V": 93.1, "PBE0-D3(BJ)": 100.4, "r²SCAN-D4": 100.3, "LC-ωPBE-D3(BJ)": 99.3, "CCSD(T)": 100.3, "ωB97M-V in C-PCM": 92.3}, "energy_without_thermal_terms_by_ωB97M-V_kJ_per_mol": 22.9, "centre": "Si2", "centre's_charge": 1.5, "centre's_neighbours": [{"atoms": "Si2–O5", "group": "OH(Si), which leaves", "length_ang": 2.137, "bond_order": 0.27, "charge": -0.85, "hydrogen_bonds_accepted": 0}, {"atoms": "Si2–C1", "group": "CH₃", "length_ang": 1.871, "bond_order": 0.87, "charge": -0.87, "angle_from_the_leaving_atom": 85}, {"atoms": "Si2–C3", "group": "CH₃", "length_ang": 1.87, "bond_order": 0.87, "charge": -0.88, "angle_from_the_leaving_atom": 88}, {"atoms": "Si2–C4", "group": "CH₃", "length_ang": 1.864, "bond_order": 0.87, "charge": -0.89, "angle_from_the_leaving_atom": 90}, {"atoms": "Si2–O10", "group": "OH₂", "length_ang": 1.97, "bond_order": 0.38, "charge": -0.7, "hydrogen_bonds_accepted": 0, "angle_from_the_leaving_atom": 174}]}, {"point": "saddle 3", "what": "Between the two ends of its descents, Si2–O5 breaks and H30 moves from O10 to O7.", "unstable_mode_per_cm": "46i", "that_mode_mostly_changes": ["Si2–O5"], "free_energy_at_25_C_kJ_per_mol": {"ωB97M-V": 95.2, "PBE0-D3(BJ)": 102.5, "r²SCAN-D4": 102.3, "LC-ωPBE-D3(BJ)": 101.7, "CCSD(T)": 102.7, "ωB97M-V in C-PCM": 94.7}, "energy_without_thermal_terms_by_ωB97M-V_kJ_per_mol": 23.2, "centre": "Si2", "centre's_charge": 1.5, "centre's_neighbours": [{"atoms": "Si2–O5", "group": "OH(Si), which leaves", "length_ang": 2.228, "bond_order": 0.23, "charge": -0.86, "hydrogen_bonds_accepted": 0}, {"atoms": "Si2–C1", "group": "CH₃", "length_ang": 1.87, "bond_order": 0.87, "charge": -0.87, "angle_from_the_leaving_atom": 84}, {"atoms": "Si2–C3", "group": "CH₃", "length_ang": 1.868, "bond_order": 0.87, "charge": -0.88, "angle_from_the_leaving_atom": 87}, {"atoms": "Si2–C4", "group": "CH₃", "length_ang": 1.862, "bond_order": 0.88, "charge": -0.89, "angle_from_the_leaving_atom": 89}, {"atoms": "Si2–O10", "group": "OH₂", "length_ang": 1.933, "bond_order": 0.41, "charge": -0.69, "hydrogen_bonds_accepted": 0, "angle_from_the_leaving_atom": 174}], "other_changing_bonds": [{"atoms": "O10–H30", "length_ang": 1.022, "bond_order": 0.66}]}, "the products' complex"], "barrier_at_25_C_kJ_per_mol": {"ωB97M-V": 99.1, "PBE0-D3(BJ)": 105.6, "r²SCAN-D4": 105.6, "LC-ωPBE-D3(BJ)": 105.0, "CCSD(T)": 105.9, "ωB97M-V in C-PCM": 97.6}}, "net_reaction": {"about": "That bond's reaction with the neutral reagent, between separate molecules in the continuum with no explicit water, each at 1 mol/L but for water, which is pure. Against eight measured equilibria, ωB97M-V's net reactions are 28 kJ/mol (109%) too favourable for the four in which HF replaces a borate's OH, and 6 (47%) off on average for the rest.", "smiles": "C[Si](C)(C)O[SiH3] + O >> C[Si](C)(C)O + O[SiH3]", "free_energy_at_25_C_kJ_per_mol": {"ωB97M-V": 7.7, "PBE0-D3(BJ)": 8.8, "r²SCAN-D4": 7.4, "LC-ωPBE-D3(BJ)": 10.3, "CCSD(T)": 9.7, "ωB97M-V in C-PCM": 8.1}, "energy_without_thermal_terms_by_ωB97M-V_kJ_per_mol": 21.9}, "starts_in_the_search": 10698, "series": ["Si–OSiH₃, with OH or CH₃ on the centre, in which what changes is the number of CH₃ groups on the centre", "Si–OSiH₃, with F or CH₃ on the centre, in which what changes is the number of CH₃ groups on the centre", "Si–OSiH₃, with OSiH₃ or CH₃ on the centre, in which what changes is the number of CH₃ groups on the centre", "Si(CH₃)₂R–OSiH₃, in which what changes is the group R on the centre", "Si(CH₃)₃–OSiH₃ with each etchant"], "structures_ang": {"the separate cluster": ["C 0.764 1.252 1.228", "Si 0.421 -0.185 0.090", "C 1.201 -1.754 0.718", "C 0.972 0.202 -1.650", "O -1.230 -0.450 0.065", "Si -2.669 0.259 -0.264", "H 1.847 1.455 1.278", "H 0.409 1.042 2.251", "H 0.264 2.168 0.873", "H 2.298 -1.651 0.758", "H 0.963 -2.605 0.058", "H 0.844 -1.995 1.733", "H 0.472 1.108 -2.032", "H 0.740 -0.631 -2.334", "H 2.061 0.376 -1.682", "H -2.909 1.408 0.646", "H -3.740 -0.747 -0.069", "H -2.708 0.747 -1.667"], "the reactants' complex": ["C -0.717 1.349 -0.494", "Si -0.635 0.814 1.284", "C -2.003 -0.371 1.714", "C -0.581 2.264 2.451", "O 0.829 -0.039 1.459", "Si 1.942 -0.166 2.688", "O 1.933 -0.033 -2.616", "O -0.533 -0.585 -3.735", "O 1.402 -1.544 -0.643", "O -0.782 -2.377 -1.643", "H -1.630 1.944 -0.665", "H -0.747 0.481 -1.169", "H 0.153 1.969 -0.764", "H -1.989 -1.246 1.045", "H -1.904 -0.728 2.752", "H -2.985 0.120 1.613", "H 0.256 2.940 2.215", "H -0.480 1.938 3.500", "H -1.518 2.841 2.371", "H 1.267 -0.564 3.946", "H 2.915 -1.203 2.278", "H 2.632 1.130 2.887", "H 1.999 0.903 -2.367", "H 1.689 -0.895 -1.400", "H 1.075 -0.116 -3.100", "H -0.539 -0.913 -4.649", "H -1.183 0.136 -3.722", "H 0.514 -1.955 -0.985", "H 1.188 -0.986 0.164", "H -0.799 -1.814 -2.454", "H -0.768 -3.294 -1.958"], "saddle 1": ["C -0.225 -1.717 0.194", "Si 0.490 -0.008 0.381", "C -0.549 1.454 -0.115", "C 1.883 0.220 1.596", "O 1.522 -0.031 -1.170", "Si 1.331 -0.872 -2.639", "O 3.288 1.734 -1.207", "O -0.826 0.167 2.517", "O -3.445 -0.233 1.869", "O -3.507 -0.625 -0.866", "H 0.584 -2.465 0.198", "H -0.918 -1.957 1.011", "H -0.782 -1.815 -0.752", "H -1.367 1.667 0.583", "H 0.093 2.347 -0.185", "H -0.976 1.276 -1.116", "H 1.891 1.248 1.991", "H 2.858 0.022 1.124", "H 1.769 -0.469 2.447", "H -0.073 -0.720 -3.070", "H 2.270 -0.225 -3.576", "H 1.669 -2.291 -2.413", "H 2.267 0.722 -1.175", "H 2.906 2.617 -1.342", "H 3.740 1.778 -0.347", "H -0.591 -0.538 3.138", "H -1.788 0.027 2.322", "H -4.010 0.532 2.056", "H -3.486 -0.351 0.889", "H -3.118 -1.495 -1.053", "H -2.900 0.002 -1.290"], "the products' complex": ["C -1.439 -2.926 -0.935", "Si -1.320 -1.150 -0.394", "C -0.484 -0.961 1.256", "C -2.973 -0.297 -0.455", "O 0.641 2.054 -0.659", "Si -0.370 3.252 -0.099", "O 2.380 -1.120 -1.127", "O 2.525 0.365 2.740", "O -0.264 -0.339 -1.467", "O 2.810 0.976 0.254", "H -1.852 -3.001 -1.955", "H -2.103 -3.490 -0.259", "H -0.449 -3.410 -0.926", "H -0.375 0.100 1.528", "H 0.516 -1.423 1.247", "H -1.081 -1.454 2.041", "H -3.680 -0.781 0.239", "H -2.887 0.764 -0.167", "H -3.406 -0.345 -1.468", "H -1.184 2.761 1.040", "H -1.272 3.710 -1.182", "H 0.515 4.352 0.342", "H 1.447 -0.919 -1.379", "H 2.877 -1.155 -1.960", "H 2.695 0.750 1.246", "H 1.611 0.074 2.898", "H 2.659 1.114 3.343", "H 0.254 1.208 -1.016", "H -0.520 -0.315 -2.404", "H 1.995 1.509 -0.035", "H 2.732 0.097 -0.287"], "saddle 2": ["C 0.936 0.425 1.340", "Si -0.718 0.350 0.473", "C -2.225 0.653 1.521", "C -0.924 0.413 -1.382", "O -0.807 -1.547 0.491", "Si -2.003 -2.657 0.936", "O 1.241 -2.338 -0.700", "O 1.680 2.579 -1.466", "O -0.430 2.644 0.269", "O 2.550 -0.149 -1.774", "H 0.907 1.187 2.134", "H 1.744 0.696 0.645", "H 1.185 -0.542 1.802", "H -2.121 0.160 2.501", "H -2.379 1.727 1.696", "H -3.132 0.261 1.032", "H -0.067 -0.062 -1.882", "H -1.823 -0.168 -1.646", "H -1.040 1.429 -1.780", "H -1.482 -3.982 0.541", "H -2.209 -2.570 2.395", "H -3.248 -2.327 0.211", "H 1.863 -2.769 -0.092", "H 1.731 -1.565 -1.081", "H 0.056 -1.929 0.005", "H 1.983 1.648 -1.548", "H 2.471 3.077 -1.206", "H 0.361 2.734 -0.325", "H -0.177 3.077 1.099", "H 3.474 -0.169 -1.474", "H 2.606 -0.285 -2.734"], "intermediate 1": ["C 0.918 -0.987 0.909", "Si -0.451 -0.794 -0.352", "C -0.627 0.665 -1.508", "C -1.851 -2.024 -0.356", "O -1.443 0.357 1.150", "Si -2.500 -0.047 2.383", "O 2.781 -0.323 -1.922", "O 2.389 1.977 -0.312", "O 0.119 2.424 1.327", "O 0.626 -1.774 -1.680", "H 1.331 -0.011 1.200", "H 1.742 -1.618 0.547", "H 0.503 -1.452 1.816", "H -1.346 1.411 -1.145", "H -0.975 0.298 -2.487", "H 0.341 1.162 -1.668", "H -1.777 -2.708 -1.215", "H -2.822 -1.509 -0.418", "H -1.845 -2.637 0.560", "H -3.844 -0.262 1.804", "H -2.517 1.079 3.345", "H -2.036 -1.288 3.042", "H 2.674 0.470 -1.345", "H -0.883 1.200 1.255", "H 3.581 -0.766 -1.599", "H -0.296 3.238 1.002", "H 2.422 2.718 -0.940", "H 3.171 2.103 0.249", "H 0.904 2.285 0.747", "H 1.500 -1.280 -1.836", "H 0.216 -1.908 -2.552"], "saddle 3": ["C 0.898 -0.973 0.909", "Si -0.435 -0.815 -0.394", "C -0.630 0.665 -1.518", "C -1.846 -2.029 -0.382", "O -1.488 0.383 1.162", "Si -2.504 -0.044 2.414", "O 2.791 -0.340 -1.918", "O 2.396 1.963 -0.329", "O 0.130 2.434 1.328", "O 0.645 -1.768 -1.683", "H 1.300 0.009 1.194", "H 1.732 -1.604 0.572", "H 0.466 -1.429 1.813", "H -1.363 1.391 -1.146", "H -0.967 0.309 -2.506", "H 0.332 1.178 -1.663", "H -1.804 -2.691 -1.261", "H -2.814 -1.504 -0.402", "H -1.818 -2.663 0.519", "H -3.853 -0.300 1.863", "H -2.543 1.077 3.382", "H -1.999 -1.272 3.072", "H 2.684 0.460 -1.350", "H -0.914 1.208 1.265", "H 3.586 -0.786 -1.585", "H -0.269 3.261 1.018", "H 2.435 2.705 -0.955", "H 3.174 2.087 0.238", "H 0.905 2.285 0.738", "H 1.526 -1.274 -1.835", "H 0.247 -1.925 -2.558"]}, "run_times": ["search by a learned potential (OrbMol-v2) plus a model of solvation (31 atoms): 955 s on 32 vCPUs (AMD EPYC).", "convergence of saddles, with the descents to their ends, by B3LYP-D4 in C-PCM water, in PySCF, 3 runs (31 atoms): 634 to 1,065 s each on 8 vCPUs (AMD EPYC, Intel Xeon).", "relaxation of the lowest candidates by B3LYP-D4 in C-PCM water, in PySCF, 4 runs (31 atoms): 53 to 551 s each on 8 vCPUs (AMD EPYC, Intel Xeon).", "vibrations by B3LYP-D4 in C-PCM water, in PySCF, 7 runs (18 to 31 atoms): 165 to 1,436 s each on 16 vCPUs (AMD EPYC, Intel Xeon).", "search by a learned potential (OrbMol-v2) plus a model of solvation, 3 runs (13 to 18 atoms): 20 to 310 s each on 16 vCPUs (AMD EPYC, Intel Xeon).", "relaxation of the lowest candidates by B3LYP-D4 in C-PCM water, in PySCF, 5 runs (3 to 18 atoms): 17 to 288 s each on 4 vCPUs (AMD EPYC).", "vibrations by B3LYP-D4 in C-PCM water, in PySCF, 4 runs (3 to 15 atoms): 7 to 264 s each on 4 vCPUs (AMD EPYC, Intel Xeon).", "search by a learned potential (OrbMol-v2) plus a model of solvation, 2 runs (3 to 6 atoms): 10 to 18 s each on 4 vCPUs (AMD EPYC).", "def2-TZVPD single points in PySCF, in four functionals in SMD water, and in ωB97M-V also in C-PCM and a vacuum, 11 runs (3 to 31 atoms): 18 to 1,058 s each on 4 vCPUs (AMD EPYC)."]}